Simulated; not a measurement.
{"what": "Decomposition of Al(EtCp)Cl2 in the gas", "formula": "AlC7H9Cl2", "abbreviations": {"EtCp": "ethylcyclopentadienyl, C7H9"}, "about": "The first step by which one uncharged molecule falls into two, in the gas, which competes with atomic layer deposition. Routes of several steps, chains of radicals, reactions between molecules and those on surfaces weren't searched, and any of them can be far faster. The molecule is a precursor, a co-reactant or a possible by-product of a cycle that deposits a conductor, and may never have been made. Formulas show which atoms are joined, and no multiple bonds.", "method": {"program": "The DFT code, in Gaussian basis sets, with all electrons and scalar relativity (X2C), but for the values that are marked as in plane waves.", "search": "The learned potential OrbMol-v2 searched each species' shapes, conformers and spins. It also ranked the breaking of every bond outside a ring, and the usual eliminations, in which an atom or group moves through a ring of up to six to another that then leaves. It sought the saddles of up to six with low products. DFT followed the loss of each ligand from a metal, and what the potential found likeliest of the rest. Retro-ene steps, those that break two bonds of a ring, and most within one alkyl group weren't searched.", "structures": "The lowest few forms of each low spin, and the saddles, were relaxed in PBE0-D3(BJ), which also gave the harmonic vibrations. That used x2c-TZVPPall on C and H, and the energies' basis on other atoms.", "energies": "Single points on those structures, each with a search for lower electronic states, in x2c-TZVPPall (quadruple zeta from K on) with added diffuse functions, and with no counterpoise correction. Open shells are unrestricted, and so is a singlet where that lowers it. Each species has the spin that is lowest in ωB97M-V, which is the main method, and a saddle has the molecule's. ωB97M(2) is a double hybrid, which can fail badly for a partly filled d shell.", "CCSD(T)": "On restricted Hartree–Fock orbitals, in x2c-TZVPPall, plus MP2's change on going to x2c-QZVPPall with added diffuse functions. Hf to Hg instead have cc-pwCVTZ-PP and cc-pwCVQZ-PP, with core potentials. The valence is correlated, with any shells just under it. It isn't extrapolated to a complete basis.", "plane_waves": "Four functionals that are used on metals' surfaces are shown for comparison, and enter no rate. They are PAW single points on the same structures and spins, with 10 Å or more between periodic images, and cutoffs centred on 510 or 570 eV. RPBE has no dispersion, and optB88-vdW is close kin to rev-vdW-DF2, so their agreement shows little.", "thermal_terms": "An ideal gas of rigid rotors with unscaled harmonic vibrations, in one conformer. The entropy of modes under about 100 cm⁻¹ is damped by Grimme's formula. All the methods share these terms, and the spin–orbit shift.", "charges_and_bond_orders": "Intrinsic charges come from the DFT code's own form of intrinsic atomic orbitals, and bond orders are Wiberg–Mayer indices in similar orbitals.", "rates": "A channel with a saddle has transition-state theory's rate, with no tunnelling. One without is a rough ceiling, as no path was calculated: the equilibrium constant, times the rate at which its products would rejoin at every collision of hard spheres 5 Å across. That ceiling and kT/h cap every channel. A barrier to rejoining, a change of spin or the need to line up can make the real rate lower by powers of ten. Each is then slowed to 100 Pa of N2 by Lindemann and Hinshelwood's formula, with strong collisions and harmonic states. They're forward rates alone, and an error of 10 kJ/mol changes one 8-fold at 300 °C. The shared entropies' error can be tenfold too, and isn't in the spread."}, "check_against_measurements": "A check on 9 measured activation energies (of β-hydride elimination from alkyls of B, Al and Ga, and of the decay of SiH4, Si2H6 and GeH4) missed its marks, as only 5 gave a saddle in PBE0. With ωB97M-V added for such saddles, 9 of the same cases give one, and ωB97M-V is off by a mean of 10 kJ/mol (6.3%), and most on Si2H6, whose saddle lies under its products. Its changes between like molecules are 83% off, and too few are clear for a verdict. On 36 measured main-group bond enthalpies (nearly all to H, halogens or alkyls, and none of them to Ga or In), ωB97M-V is off by a mean of 10 kJ/mol (3.1%), and passes the marks that were set beforehand. Those had too few cases like this molecule's fastest channel to check it. Against 5 measured rates of silanes' and aluminium alkyls' eliminations at high pressure, the rates were off by a mean factor of 18.1 in ωB97M-V, 19.8 in PBE0-D3(BJ) and 86.0 in r²SCAN-D4. As free-energy barriers, in ωB97M-V, 8 differences between them of over 0.2 eV (0.68 on average) were 29% off, and 100% had the right sign. So ωB97M-V missed our pass mark (tenfold, with differences under 50% off and 85% right in sign). No transition metal's rate was checked, nor the slowing at low pressure.", "searched": {"starts_of_the_molecule": 36, "channels_ranked_by_the_learned_potential": 20, "saddles_sought": 3, "saddles_that_it_found": 3}, "channels": [{"reaction": "Al(EtCp)Cl2 → AlHCl2 + cyclo[C(CHCH3)CHCHCHCH]", "how": "H moves from C to Al, in a form in which a ligand has partly or wholly let go of the metal", "products_less_the_molecule": {"enthalpy_at_298_K_kJ_per_mol": {"ωB97M-V": 196.7, "PBE0-D3(BJ)": 203.4, "r²SCAN-D4": 191.1, "ωB97M(2)": 189.8, "CCSD(T)": 178.1}, "agreement": "They agree on its sign, and span 25 kJ/mol, or 13% of ωB97M-V's.", "the_same_in_plane_waves": {"rev-vdW-DF2": 163.0, "r²SCAN+rVV10": 195.0, "optB88-vdW": 156.1, "RPBE": 124.5}, "PBE0-D3(BJ)_entropy_at_298_K_and_1_bar_J_per_mol_K": 179}, "saddle": {"notes": "It's the lowest of 16 tries with the learned potential, refined in PBE0-D3(BJ). It was followed downhill to both sides in PBE0-D3(BJ). At the saddle these bonds of the molecule are already open: Al–C (3.03 Å), Al–C (3.49 Å), Al–C (3.14 Å). So it may join an isomer of the molecule to a complex of the products. The opening's own barrier wasn't calculated, which makes the rate a ceiling for this route, and another molecule's saddle may be of another kind.", "over_the_molecule": {"enthalpy_at_298_K_kJ_per_mol": {"ωB97M-V": 200.5, "PBE0-D3(BJ)": 187.0, "r²SCAN-D4": 169.2, "ωB97M(2)": 196.0, "CCSD(T)": 191.3}, "agreement": "They agree on its sign, and span 31 kJ/mol, or 16% of ωB97M-V's.", "the_same_in_plane_waves": {"rev-vdW-DF2": 152.7, "r²SCAN+rVV10": 170.2, "optB88-vdW": 146.4, "RPBE": 157.4}, "PBE0-D3(BJ)_entropy_at_298_K_and_1_bar_J_per_mol_K": -3}, "in_PBE0-D3(BJ)": {"imaginary_wavenumber_cm⁻¹": 453, "breaking": [{"bond": "C–H", "length_Å": 1.904, "PBE0_order": 0.18}, {"bond": "Al–C", "length_Å": 2.256, "PBE0_order": 0.28}], "forming": [{"bond": "Al–H", "length_Å": 1.645, "PBE0_order": 0.57}], "atoms_Å": "Al 0.000 0.000 0.000; C -1.895 2.548 -0.244; H -1.272 3.337 0.173; H -2.781 3.011 -0.693; H -2.232 1.897 0.562; C -1.194 1.811 -1.327; H 0.372 1.579 -0.268; H -0.626 2.414 -2.031; C -1.524 0.524 -1.736; C -2.025 -0.517 -0.849; H -2.605 -0.367 0.050; C -1.950 -1.708 -1.567; H -2.265 -2.675 -1.201; C -1.399 -1.455 -2.846; H -1.191 -2.205 -3.594; C -1.106 -0.116 -2.941; H -0.590 0.378 -3.751; Cl -0.429 -0.205 2.069; Cl 1.470 -1.208 -0.892"}}, "ceiling_on_the_forward_rate_at_300_°C": {"log10_per_s_in_100_Pa_of_N2": {"ωB97M-V": -5.4, "PBE0-D3(BJ)": -4.1, "r²SCAN-D4": -2.5, "ωB97M(2)": -4.9, "CCSD(T)": -4.5}, "in_ωB97M-V": {"at_high_pressure": {"log10_per_s": -5.4, "Arrhenius_energy_kJ_per_mol": 205, "log10_of_the_prefactor_per_s": 13.4}, "log10_of_the_share_of_10_Pa_of_this_reactant_that_this_step_alone_would_split_at_equilibrium": -2.2}}}, {"reaction": "Al(EtCp)Cl2 → Al(CH3)Cl2 + cyclo[C(CH2)CHCHCHCH]", "how": "C moves from C to Al, in a form in which a ligand has partly or wholly let go of the metal", "products_less_the_molecule": {"enthalpy_at_298_K_kJ_per_mol": {"ωB97M-V": 161.4, "PBE0-D3(BJ)": 172.3, "r²SCAN-D4": 157.4, "ωB97M(2)": 156.8, "CCSD(T)": 144.0}, "agreement": "They agree on its sign, and span 28 kJ/mol, or 18% of ωB97M-V's.", "the_same_in_plane_waves": {"rev-vdW-DF2": 137.1, "r²SCAN+rVV10": 162.0, "optB88-vdW": 129.0, "RPBE": 89.8}, "PBE0-D3(BJ)_entropy_at_298_K_and_1_bar_J_per_mol_K": 192}, "saddle": {"notes": "It's the lowest of 16 tries with the learned potential, refined in PBE0-D3(BJ). Only the potential's own saddle, which lies close by, was followed downhill to both sides. At the saddle these bonds of the molecule are already open: Al–C (3.05 Å), Al–C (3.50 Å), Al–C (3.12 Å). So it may join an isomer of the molecule to a complex of the products. The opening's own barrier wasn't calculated, which makes the rate a ceiling for this route, and another molecule's saddle may be of another kind.", "over_the_molecule": {"enthalpy_at_298_K_kJ_per_mol": {"ωB97M-V": 221.3, "PBE0-D3(BJ)": 207.3, "r²SCAN-D4": 184.2, "ωB97M(2)": 218.3, "CCSD(T)": 211.0}, "agreement": "They agree on its sign, and span 37 kJ/mol, or 17% of ωB97M-V's.", "the_same_in_plane_waves": {"rev-vdW-DF2": 175.0, "r²SCAN+rVV10": 185.1, "optB88-vdW": 169.1, "RPBE": 175.9}, "PBE0-D3(BJ)_entropy_at_298_K_and_1_bar_J_per_mol_K": -3}, "in_PBE0-D3(BJ)": {"imaginary_wavenumber_cm⁻¹": 375, "breaking": [{"bond": "C–C", "length_Å": 2.203, "PBE0_order": 0.36}, {"bond": "Al–C", "length_Å": 2.215, "PBE0_order": 0.15}], "forming": [{"bond": "Al–C", "length_Å": 2.099, "PBE0_order": 0.41}], "atoms_Å": "Al 0.000 0.000 0.000; C -0.910 1.675 0.879; H -0.688 2.722 0.696; H -1.945 1.522 1.172; H -0.265 1.368 1.720; C -1.184 1.473 -1.297; H -0.340 2.116 -1.518; H -2.119 1.982 -1.111; C -1.212 0.181 -1.846; C -2.305 -0.736 -1.852; H -3.310 -0.500 -1.536; C -1.830 -1.963 -2.251; H -2.417 -2.864 -2.351; C -0.433 -1.872 -2.460; H 0.207 -2.678 -2.789; C -0.015 -0.575 -2.201; H 0.943 -0.147 -2.460; Cl 2.060 0.503 0.137; Cl -0.776 -1.589 1.132"}}, "ceiling_on_the_forward_rate_at_300_°C": {"log10_per_s_in_100_Pa_of_N2": {"ωB97M-V": -7.2, "PBE0-D3(BJ)": -5.9, "r²SCAN-D4": -3.8, "ωB97M(2)": -6.9, "CCSD(T)": -6.2}, "in_ωB97M-V": {"at_high_pressure": {"log10_per_s": -7.2, "Arrhenius_energy_kJ_per_mol": 228, "log10_of_the_prefactor_per_s": 13.6}, "log10_of_the_share_of_10_Pa_of_this_reactant_that_this_step_alone_would_split_at_equilibrium": -0.4}}}, {"reaction": "Al(EtCp)Cl2 → AlCl2 + EtCp", "how": "a ligand leaves the metal", "products_less_the_molecule": {"enthalpy_at_298_K_kJ_per_mol": {"ωB97M-V": 345.6, "PBE0-D3(BJ)": 328.1, "r²SCAN-D4": 314.9, "ωB97M(2)": 340.7, "CCSD(T)": 334.0}, "agreement": "They agree on its sign, and span 31 kJ/mol, or 9% of ωB97M-V's.", "the_same_in_plane_waves": {"rev-vdW-DF2": 302.0, "r²SCAN+rVV10": 317.5, "optB88-vdW": 296.9, "RPBE": 257.2}, "PBE0-D3(BJ)_entropy_at_298_K_and_1_bar_J_per_mol_K": 194}, "ceiling_on_the_forward_rate_at_300_°C": {"log10_per_s_in_100_Pa_of_N2": {"ωB97M-V": -11.5, "PBE0-D3(BJ)": -9.9, "r²SCAN-D4": -8.7, "ωB97M(2)": -11.1, "CCSD(T)": -10.5}, "in_ωB97M-V": {"at_high_pressure": {"log10_per_s": -11.5, "Arrhenius_energy_kJ_per_mol": 345, "log10_of_the_prefactor_per_s": 19.9}, "log10_of_the_share_of_10_Pa_of_this_reactant_that_this_step_alone_would_split_at_equilibrium": -8.6}}}, {"reaction": "Al(EtCp)Cl2 → Al(cyclo[C(CH2)CHCHCHCH])Cl2 + CH3", "how": "a covalent bond breaks", "products_less_the_molecule": {"enthalpy_at_298_K_kJ_per_mol": {"ωB97M-V": 340.2, "PBE0-D3(BJ)": 325.8, "r²SCAN-D4": 294.8, "ωB97M(2)": 343.1, "CCSD(T)": 332.9}, "agreement": "They agree on its sign, and span 48 kJ/mol, or 14% of ωB97M-V's.", "the_same_in_plane_waves": {"rev-vdW-DF2": 308.1, "r²SCAN+rVV10": 297.0, "optB88-vdW": 297.9, "RPBE": 271.3}, "PBE0-D3(BJ)_entropy_at_298_K_and_1_bar_J_per_mol_K": 170}, "ceiling_on_the_forward_rate_at_300_°C": {"log10_per_s_in_100_Pa_of_N2": {"ωB97M-V": -12.0, "PBE0-D3(BJ)": -10.7, "r²SCAN-D4": -7.8, "ωB97M(2)": -12.2, "CCSD(T)": -11.3}, "in_ωB97M-V": {"at_high_pressure": {"log10_per_s": -12.0, "Arrhenius_energy_kJ_per_mol": 342, "log10_of_the_prefactor_per_s": 19.2}, "log10_of_the_share_of_10_Pa_of_this_reactant_that_this_step_alone_would_split_at_equilibrium": -9.0}}}, {"reaction": "Al(EtCp)Cl2 → Al(EtCp)Cl + Cl", "how": "a ligand leaves the metal", "products_less_the_molecule": {"enthalpy_at_298_K_kJ_per_mol": {"ωB97M-V": 482.4, "PBE0-D3(BJ)": 464.0, "r²SCAN-D4": 465.9, "ωB97M(2)": 473.3, "CCSD(T)": 469.9}, "agreement": "They agree on its sign, and span 18 kJ/mol, or 4% of ωB97M-V's.", "the_same_in_plane_waves": {"rev-vdW-DF2": 452.9, "r²SCAN+rVV10": 466.5, "optB88-vdW": 451.0, "RPBE": 425.5}, "spin–orbit_shift_within_those_kJ_per_mol (only degenerate radicals' and atoms' first-order lowering)": -3.7, "PBE0-D3(BJ)_entropy_at_298_K_and_1_bar_J_per_mol_K": 139}, "ceiling_on_the_forward_rate_at_300_°C": {"log10_per_s_in_100_Pa_of_N2": {"ωB97M-V": -26.8, "PBE0-D3(BJ)": -25.2, "r²SCAN-D4": -25.3, "ωB97M(2)": -26.0, "CCSD(T)": -25.7}, "in_ωB97M-V": {"at_high_pressure": {"log10_per_s": -26.8, "Arrhenius_energy_kJ_per_mol": 481, "log10_of_the_prefactor_per_s": 17.0}, "log10_of_the_share_of_10_Pa_of_this_reactant_that_this_step_alone_would_split_at_equilibrium": -16.3}}}], "these_channels_together": {"conditions": "10 Pa of the vapour in 100 Pa of N2. In ωB97M-V at 300 °C the fastest is Al(EtCp)Cl2 → AlHCl2 + cyclo[C(CHCH3)CHCHCHCH], which has only a ceiling. It's for single molecules, with no oligomer counted.", "fastest_of_them_at_300_°C": "the same in every method", "log10_of_the_ceiling_on_the_forward_rate_per_s": {"100 °C": {"ωB97M-V": -15.3, "PBE0-D3(BJ)": -13.5, "r²SCAN-D4": -11.0, "ωB97M(2)": -14.7, "CCSD(T)": -14.1}, "200 °C": {"ωB97M-V": -9.3, "PBE0-D3(BJ)": -7.8, "r²SCAN-D4": -5.8, "ωB97M(2)": -8.8, "CCSD(T)": -8.3}, "300 °C": {"ωB97M-V": -5.4, "PBE0-D3(BJ)": -4.1, "r²SCAN-D4": -2.5, "ωB97M(2)": -4.9, "CCSD(T)": -4.5}, "400 °C": {"ωB97M-V": -2.6, "PBE0-D3(BJ)": -1.5, "r²SCAN-D4": -0.1, "ωB97M(2)": -2.2, "CCSD(T)": -1.8}}, "spread_across_methods_in_powers_of_ten": {"100 °C": 4.4, "200 °C": 3.5, "300 °C": 2.9, "400 °C": 2.5}, "°C_at_which_the_ceiling_on_the_forward_rate_reaches_0.01_per_s": {"ωB97M-V": 425, "PBE0-D3(BJ)": 380, "r²SCAN-D4": 320, "ωB97M(2)": 410, "CCSD(T)": 395}, "°C_at_which_Al(EtCp)Cl2 → AlHCl2 + cyclo[C(CHCH3)CHCHCHCH]_alone_would_split_1%_of_10_Pa_of_its_reactant_at_equilibrium": {"ωB97M-V": 310, "PBE0-D3(BJ)": 330, "r²SCAN-D4": 295, "ωB97M(2)": 290, "CCSD(T)": 255}}, "species": [{"species": "Al(EtCp)Cl2", "spin_in_ωB97M-V": "singlet", "in_PBE0-D3(BJ)": {"ligands": [{"ligand": "EtCp", "count": 1, "distances_Å": {"Al–C": [2.192, 2.203, 2.203, 2.217, 2.234]}, "summed_bond_order": 1.1, "intrinsic_charge_e": -0.3}, {"ligand": "Cl", "count": 2, "distances_Å": {"Al–Cl": [2.12]}, "summed_bond_order": 0.88, "intrinsic_charge_e": -0.4}], "centre's_charge_e": {"intrinsic": 1.09, "Bader": 2.42}, "dipole_moment_D": 4.23, "highest_filled_level_eV": -7.23, "orbital_gap_eV": 6.43, "zero_point_energy_kJ_per_mol": 378.9, "entropy_at_298_K_J_per_mol_K": 441, "atoms_Å": "Al 0.000 0.000 0.000; C -3.605 0.182 1.370; H -4.440 -0.298 1.881; H -2.755 0.190 2.054; H -3.895 1.216 1.170; C -3.267 -0.562 0.091; H -4.143 -0.580 -0.566; H -3.034 -1.605 0.320; C -2.127 0.019 -0.681; C -1.329 -0.668 -1.625; H -1.423 -1.714 -1.876; C -0.368 0.238 -2.159; H 0.395 0.001 -2.883; C -0.567 1.488 -1.542; H 0.045 2.365 -1.677; C -1.621 1.348 -0.602; H -1.996 2.128 0.042; Cl 1.892 0.862 0.413; Cl -0.232 -1.554 1.431"}}, {"species": "AlCl2", "spin_in_ωB97M-V": "doublet", "in_PBE0-D3(BJ)": {"ligands": [{"ligand": "Cl", "count": 2, "distances_Å": {"Al–Cl": [2.101]}, "summed_bond_order": 1.0, "intrinsic_charge_e": -0.36}], "centre's_charge_e": {"intrinsic": 0.72, "Bader": 1.63}, "atoms_Å": "Al 0.000 0.000 0.000; Cl 0.982 0.994 1.569; Cl 0.280 -2.070 -0.223"}}, {"species": "EtCp", "spin_in_ωB97M-V": "doublet", "in_PBE0-D3(BJ)": {"bond_lengths_Å": {"C–H": [1.08, 1.09, 1.1], "C–C": [1.35, 1.39, 1.4, 1.46, 1.48, 1.52]}, "atoms_Å": "C 0.000 0.000 0.000; H -0.843 0.594 -0.357; H 0.036 -0.917 -0.590; H 0.913 0.562 -0.199; C -0.134 -0.306 1.480; H -0.119 0.625 2.061; H 0.746 -0.861 1.832; C -1.345 -1.070 1.862; C -1.663 -1.466 3.232; H -1.051 -1.243 4.094; C -2.834 -2.144 3.212; H -3.352 -2.575 4.056; C -3.292 -2.197 1.829; H -4.203 -2.675 1.494; C -2.373 -1.539 1.029; H -2.433 -1.409 -0.040"}}, {"species": "Al(EtCp)Cl", "spin_in_ωB97M-V": "doublet", "in_PBE0-D3(BJ)": {"ligands": [{"ligand": "EtCp", "count": 1, "distances_Å": {"Al–C": [2.211, 2.221, 2.246, 2.313, 2.342]}, "summed_bond_order": 1.15, "intrinsic_charge_e": -0.29}, {"ligand": "Cl", "count": 1, "distances_Å": {"Al–Cl": [2.17]}, "summed_bond_order": 0.89, "intrinsic_charge_e": -0.41}], "centre's_charge_e": {"intrinsic": 0.7, "Bader": 1.64}, "atoms_Å": "Al 0.000 0.000 0.000; C -3.490 -1.301 1.037; H -4.137 -2.169 1.167; H -2.646 -1.409 1.720; H -4.062 -0.419 1.331; C -3.015 -1.204 -0.402; H -3.880 -1.123 -1.069; H -2.499 -2.125 -0.682; C -2.114 -0.043 -0.679; C -1.267 0.101 -1.808; H -1.152 -0.626 -2.598; C -0.640 1.377 -1.745; H 0.078 1.761 -2.453; C -1.062 2.008 -0.568; H -0.712 2.957 -0.193; C -1.942 1.123 0.112; H -2.432 1.320 1.053; Cl 0.205 -2.055 0.666"}}, {"species": "Cl", "spin_in_ωB97M-V": "doublet"}, {"species": "Al(cyclo[C(CH2)CHCHCHCH])Cl2", "spin_in_ωB97M-V": "doublet", "in_PBE0-D3(BJ)": {"ligands": [{"ligand": "cyclo[C(CH2)CHCHCHCH]", "count": 1, "distances_Å": {"Al–C": [2.097, 2.169, 2.176]}, "summed_bond_order": 0.93, "intrinsic_charge_e": -0.31}, {"ligand": "Cl", "count": 2, "distances_Å": {"Al–Cl": [2.103]}, "summed_bond_order": 0.9, "intrinsic_charge_e": -0.38}], "centre's_charge_e": {"intrinsic": 1.06, "Bader": 2.38}, "atoms_Å": "Al 0.000 0.000 0.000; C 0.049 -0.557 -2.103; H 0.916 -0.520 -2.748; H -0.384 -1.541 -1.932; C -0.756 0.592 -1.944; C -1.774 0.686 -0.883; H -2.458 -0.122 -0.642; C -2.113 2.059 -0.792; H -2.879 2.469 -0.150; C -1.305 2.794 -1.672; H -1.313 3.869 -1.774; C -0.463 1.927 -2.346; H 0.336 2.198 -3.020; Cl -0.333 -1.729 1.150; Cl 1.413 1.388 0.673"}}, {"species": "CH3", "spin_in_ωB97M-V": "doublet", "in_PBE0-D3(BJ)": {"bond_lengths_Å": {"C–H": [1.08]}, "atoms_Å": "C 0.000 0.000 0.000; H 0.208 0.568 0.894; H -0.318 -1.029 0.076; H 0.110 0.460 -0.970"}}, {"species": "AlHCl2", "spin_in_ωB97M-V": "singlet", "in_PBE0-D3(BJ)": {"ligands": [{"ligand": "Cl", "count": 2, "distances_Å": {"Al–Cl": [2.081]}, "summed_bond_order": 0.97, "intrinsic_charge_e": -0.36}, {"ligand": "H", "count": 1, "distances_Å": {"Al–H": [1.561]}, "summed_bond_order": 0.88, "intrinsic_charge_e": -0.23}], "centre's_charge_e": {"intrinsic": 0.96, "Bader": 2.33}, "atoms_Å": "Al 0.000 0.000 0.000; Cl 1.600 0.679 -1.145; Cl 0.069 -1.948 0.728; H -1.218 0.928 0.305"}}, {"species": "cyclo[C(CHCH3)CHCHCHCH]", "spin_in_ωB97M-V": "singlet", "in_PBE0-D3(BJ)": {"bond_lengths_Å": {"C–H": [1.08, 1.09], "C–C": [1.34, 1.35, 1.46, 1.48]}, "atoms_Å": "C 0.000 0.000 0.000; H 0.924 0.584 -0.052; H 0.003 -0.569 0.928; H -0.818 0.726 0.040; C -0.133 -0.866 -1.195; H -0.143 -0.359 -2.157; C -0.243 -2.204 -1.204; C -0.375 -3.030 -2.403; H -0.398 -2.643 -3.411; C -0.459 -4.318 -2.015; H -0.565 -5.178 -2.662; C -0.385 -4.376 -0.557; H -0.427 -5.286 0.025; C -0.256 -3.124 -0.069; H -0.177 -2.843 0.970"}}, {"species": "Al(CH3)Cl2", "spin_in_ωB97M-V": "singlet", "in_PBE0-D3(BJ)": {"ligands": [{"ligand": "CH3", "count": 1, "distances_Å": {"Al–C": [1.927]}, "summed_bond_order": 0.84, "intrinsic_charge_e": -0.35}, {"ligand": "Cl", "count": 2, "distances_Å": {"Al–Cl": [2.09]}, "summed_bond_order": 0.95, "intrinsic_charge_e": -0.37}], "centre's_charge_e": {"intrinsic": 1.09, "Bader": 2.35}, "atoms_Å": "Al 0.000 0.000 0.000; C -1.250 -0.469 1.389; H -1.910 -1.269 1.043; H -1.883 0.382 1.645; H -0.740 -0.816 2.289; Cl -0.608 1.071 -1.688; Cl 2.016 -0.542 0.087"}}, {"species": "cyclo[C(CH2)CHCHCHCH]", "spin_in_ωB97M-V": "singlet", "in_PBE0-D3(BJ)": {"bond_lengths_Å": {"C–H": [1.08], "C–C": [1.34, 1.35, 1.47]}, "atoms_Å": "C 0.000 0.000 0.000; H 0.631 -0.708 0.524; H 0.177 0.136 -1.060; C -0.958 0.679 0.636; C -1.875 1.660 0.051; H -1.878 1.952 -0.988; C -2.681 2.106 1.033; H -3.470 2.838 0.933; C -2.323 1.437 2.288; H -2.811 1.609 3.237; C -1.302 0.590 2.058; H -0.804 -0.052 2.769"}}], "relaxed_again_in_plane_waves": {"method": "From the same search, relaxed in rev-vdW-DF2 with the spin held, and with vibrations by finite differences. Its entropy is harmonic, at 1 bar, with softer modes raised to 50 cm⁻¹.", "species": [{"species": "Al(EtCp)Cl2", "in_rev-vdW-DF2": {"spin": "singlet", "entropy_at_298_K_J_per_mol_K": 445, "wavenumbers_cm⁻¹_(imaginary_as_negative)": "13 67 117 124 163 174 212 236 252 294 338 413 509 524 605 608 628 764 788 796 841 852 882 910 974 1019 1038 1048 1061 1068 1197 1216 1254 1303 1347 1366 1376 1394 1424 1452 1455 1471 2921 2949 2970 3014 3023 3134 3141 3146 3163"}}]}, "run_times": ["search over shapes, conformers and spins, with the learned potential OrbMol-v2, 10 runs (3 to 19 atoms): 10 to 129 s each on 4 vCPUs (AMD EPYC, Intel Xeon).", "rev-vdW-DF2 relaxations and vibrations in plane waves, in the DFT code (19 atoms): 1,859 s on 8 vCPUs (AMD EPYC).", "single points in four functionals in plane waves, in the DFT code, 14 runs (1 to 19 atoms): 64 to 327 s each on 8 vCPUs (AMD EPYC).", "PBE0-D3(BJ) relaxations and vibrations, in the DFT code, 4 runs (15 to 19 atoms): 66 to 348 s each on 8 vCPUs (AMD EPYC).", "single points in four functionals, with PBE0's charges and bond orders, in the DFT code, 6 runs (15 to 19 atoms): 60 to 201 s each on 8 vCPUs (AMD EPYC).", "survey of the ways to fall apart, with the learned potential OrbMol-v2 (19 atoms): 143 s on 4 vCPUs (AMD EPYC).", "CCSD(T) in a triple-zeta basis, and MP2 in a quadruple-zeta one, in the DFT code, 5 runs (15 to 19 atoms): 283 to 1,121 s each on 32 vCPUs (AMD EPYC).", "PBE0-D3(BJ) relaxations and vibrations, in the DFT code, 7 runs (1 to 15 atoms): 5 to 67 s each on 4 vCPUs (AMD EPYC).", "single points in four functionals, with PBE0's charges and bond orders, in the DFT code, 7 runs (1 to 15 atoms): 4 to 56 s each on 4 vCPUs (AMD EPYC).", "CCSD(T) in a triple-zeta basis, and MP2 in a quadruple-zeta one, in the DFT code, 4 runs (1 to 4 atoms): 3 to 10 s each on 4 vCPUs (AMD EPYC).", "CCSD(T) in a triple-zeta basis, and MP2 in a quadruple-zeta one, in the DFT code, 3 runs (12 to 16 atoms): 19 to 427 s each on 16 vCPUs (AMD EPYC).", "CCSD(T) in a triple-zeta basis, and MP2 in a quadruple-zeta one, in the DFT code, in which at least one calculation stopped for want of memory, 2 runs (15 to 18 atoms): 157 to 201 s each on 16 vCPUs (AMD EPYC).", "search for a saddle point, with the learned potential OrbMol-v2, 3 runs (19 atoms): 298 to 339 s each on 4 vCPUs (AMD EPYC).", "PBE0-D3(BJ) saddle search and vibrations, in the DFT code, 2 runs (19 atoms): 182 to 729 s each on 8 vCPUs (AMD EPYC).", "CCSD(T) in a triple-zeta basis, and MP2 in a quadruple-zeta one, in the DFT code (7 atoms): 12 s on 8 vCPUs (AMD EPYC)."]}